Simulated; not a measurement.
{"formula": "FrAm2Ta3O10", "space_group": "P4/mmm", "property": "orbital make-up of the electronic states", "method": {"name": "r²SCAN, with Löwdin's projections of the states", "program": "our DFT code", "known_error": "In our tests on 61 crystals, our DFT code and VASP agreed within 0.05 eV on a centre and 1 point on a share nine times in ten, but another choice of orbitals often changes a share by 10 to 60% of itself, and typically moves a centre by 0.1 eV, or by 0.3 for an early metal's d and 0.7 for a metal's p."}, "notes": ["Our DFT code projects the states on free atoms' orbitals, made orthogonal by Löwdin's method, and our own script averages over energy, so counts and shares are approximate.", "A shell's centre is the mean energy of the middle 80% of its filled states, over all its element's atoms, and its marks are the means around their 10% and 90% points. Its count includes its share of the bonds, so a formally empty shell has one too.", "What a shell has below the lowest energy that is counted, as in the 2s bands of N, O and F, is left out, so its count can be short.", "Energies are from the Fermi level, and states are counted down to −12 eV. A shell may have gaps between its marks, so its centre is a mean and needn't be a level. Weight in a distant band can pull a mark far out, and the centre too.", "In reality the 5f states of Am are much changed by spin–orbit coupling and by correlation, which are left out, so their figures are only a rough guide.", "Densities of states are of both spins, and are converged to about 5%, except beside narrow peaks and in dips. Those at the Fermi level are averaged over about 0.1 eV, so beside a steep edge they take in its tail.", "The empty d shell of Fr isn't projected on, though those of Ca, Sr and Ba are. So the other atoms' figures take in part of that weight, and can read up to about a fifth higher than they would beside one of those three.", "The rest of the states lies in shells that aren't named, such as most elements' outer s, or in no orbital, as between the atoms. Most metals' empty p shells aren't projected on, so their neighbours' counts and shares take in part of that weight.", "The d shell of Am is wide enough to take in part of the neighbours' states, so its weight in the filled states and at the Fermi level can be too high.", "These states are calculated without spin–orbit coupling, which would split Ta 5d.", "The remaining notes are on the crystal's structure and ground state.", "Nearly all the compounds of Am and Fr from which the hull is built are copies of like elements' compounds, so a missing competing phase is likelier than usual.", "A partly filled 5f shell has several states in r²SCAN, and a calculation can end in one that is up to 0.1 eV per atom above the lowest, with another gap and another ranking of the magnetic orders. In our tests against measurement, r²SCAN bound trivalent americium too weakly, by about 0.8 eV for each Am atom, and tetravalent by 0.4. So it can make americium divalent where it really isn't.", "The ground state's moments on americium are the spins alone, without the orbital moments that spin–orbit coupling brings. In trivalent americium, the usual kind, the orbital moment cancels the spin, so americium may really have no moment.", "r²SCAN puts the filled 5f levels of americium too high and the empty ones too low, which can close a gap.", "Without a U, r²SCAN can turn an insulating oxide or halide with moments into a metal.", "r²SCAN can give a metal moments that are too large, or that the real one lacks, and can choose the wrong order."], "structure": {"cell": {"a": 3.953, "c": 15.511}, "sites": [["Fr", "1a", 0, 0, 0], ["Am", "2g", 0, 0, 0.3572], ["Ta", "1d", 0.5, 0.5, 0.5], ["Ta", "2h", 0.5, 0.5, 0.223], ["O", "2e", 0, 0.5, 0.5], ["O", "2h", 0.5, 0.5, 0.1087], ["O", "2h", 0.5, 0.5, 0.3728], ["O", "4i", 0, 0.5, 0.249]], "relaxed_in": "r²SCAN", "starting_structure": "a guess, made by putting other elements into another crystal's structure, with its cell estimated from like compounds, by learned potentials and a fit to DFT's volumes"}, "values": {"filled_shells": {"Am 6d": {"electrons_per_atom": 0.9, "centre_eV": -6.07, "lower_mark_eV": -8.0, "upper_mark_eV": -3.4}, "Am 5f": {"electrons_per_atom": 6.8, "centre_eV": -0.27, "lower_mark_eV": -0.6, "upper_mark_eV": -0.1}, "Ta 5d": {"electrons_per_atom": 2.4, "centre_eV": -6.72, "lower_mark_eV": -8.4, "upper_mark_eV": -3.6}, "O 2p": {"electrons_per_atom": 4.9, "centre_eV": -5.58, "lower_mark_eV": -7.9, "upper_mark_eV": -4.0}}, "states_at_the_fermi_level_per_eV_per_atom": null, "mean_states_per_eV_per_atom_in_ranges_from_the_fermi_level": {"−1.5 to 0 eV": 0.58, "−0.3 to 0 eV": 1.68, "0 to 0.3 eV": 0.072, "0 to 1.5 eV": 0.16}, "shares_at_the_fermi_level_percent": {"Am 5f": 91, "O 2p": 6, "Ta 5d": 2, "Am 6d": 1, "the rest": 1}, "states_at_the_fermi_level_per_eV_per_atom_of_its_element": null}, "ground_state": {"method": "r²SCAN", "program": "our DFT code", "energy_above_hull_meV_per_atom": 0, "magnetic_order": "antiferromagnetic"}, "notes_on_the_results": {"notes": ["No value is given for the states at the Fermi level, since the states vary too steeply with energy there for an average to describe them.", "Within 1.5 eV of the Fermi level the density of states, per eV and atom and averaged over about 0.1 eV, is highest (3.24) at −0.30 eV. It stays above half of that from −0.38 to −0.18 eV. Unaveraged, it is under 0.002, as in a gap or a very light band, from about −3.50 to −0.85 eV."]}, "run_times": {"this_property": ["Our DFT code, r²SCAN single point with density of states (32 atoms, 147 k-points, 720-point k-mesh for the density of states, spin-polarised): 60 s on 16 vCPUs (AMD EPYC)."]}}